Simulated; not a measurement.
{"material": "amorphous Dy₀.₇Si₀.₃O₁.₆₅ on 4H-SiC", "family": "amorphous insulators on GaN and silicon carbide", "design": {"channel": "4H-SiC", "host": "Dy", "guest": "Si", "share": 0.3, "nitrogen": 0}, "what": "one periodic stack of amorphous Dy₀.₇Si₀.₃O₁.₆₅ and 4H-SiC(0001), with two interfaces", "formula": "Dy26C120H24O73Si131", "method": "Quenched from the melt with the learned potential PET-MAD, and partly relaxed in r²SCAN (our DFT code) with the channel's inner planes held. The barriers use this stack's line-up, HSE06 edges for the channel, and dielectric-dependent PBE0 edges for the vibrating glass. The channel is two mirrored halves, whose backs are capped with hydrogen and face each other across a gap.", "check_against_measurements": {"summary": "Barriers for holes were compared with 18 photoemission values from three groups, mostly of simple oxides on GaN. A change of insulator within one group's values was 0.63 eV off, against 1.03 eV for predicting no change, but among the metal oxides alone it was hardly better than predicting no change. Barriers for electrons failed the same check (1.6 eV off, no better than no change), and oxynitrides, the interface's own dipole and the other properties are unchecked.", "properties": {"barrier for holes": {"bar": "missed, with an error in a change of 0.63 eV, where 0.5 was allowed and predicting no change gives 1.03", "least_change_taken_as_resolved": "0.65 eV"}}, "failed": {"barrier for electrons": "an error in a change of 1.63 eV, against a bar of 0.50 and 1.60 for predicting no change"}}, "known_limit": "Against 12 measured cases on GaN and SiC, ten of this method's conduction edges were within about 0.8 eV, as often high as low. MgO's was about 3 eV too low, and that of an oxide of Al and Ti 1.5 eV too high. So a change in the barrier for electrons between insulators was no better than predicting none. Where our DFT code holds a lanthanide's 4f shell in the core, it uses pslibrary's PAW files with an added f projector. That projector was set by agreement with VASP, so a repeat in VASP isn't wholly independent.", "caveats": ["The learned potential treated Dy as Y. DFT has Dy with its 4f shell in the core, so the edges leave out any 4f levels.", "By our own rule, a cell is partly crystallised if its cations' strongest Bragg peak is over half a perfect crystal's. Glassy ones have 0.15 to 0.4 of it, and some lie between.", "The hybrid's gaps of these glasses can miss those of real films by about 2 eV either way. Silica's is 9.9 eV against a measured 8.9 (Afanas'ev and Stesmans, 2000), and MgO's barriers on GaN are 2.3 eV for holes and 0.1 for electrons, against a measured 1.2 and 2.8 (Supardan and colleagues, 2019)."], "quench_ps": 13.8, "partly_crystallised": false, "strongest_bragg_peak_of_the_cations": 0.25, "barriers_ev": {"electrons": 0.931, "holes": 2.438}, "r2scan_gap_at_one_k_point_ev": 2.954, "largest_force_left_ev_angstrom": 0.284, "structure_from_learned_potential": {"lattice_angstrom": [[9.228, 5.328, 0.0], [-9.228, 5.328, 0.0], [0.0, 0.0, 44.993]], "sites_fractional": [["Si", 0.007, 0.5086, 0.6067], ["Si", 0.1674, 0.8441, 0.608], ["Si", 0.9995, 0.0034, 0.6109], ["Si", 0.1733, 0.3328, 0.6108], ["Si", 0.3308, 0.6611, 0.6095], ["Si", 0.3465, 0.1731, 0.608], ["Si", 0.5071, 0.5086, 0.6119], ["Si", 0.6671, 0.8381, 0.6101], ["Si", 0.4986, 0.9961, 0.6082], ["Si", 0.6751, 0.3396, 0.609], ["Si", 0.8369, 0.6722, 0.6105], ["Si", 0.8411, 0.1766, 0.6072], ["C", 0.1709, 0.675, 0.5951], ["C", 0.3388, 0.0038, 0.5941], ["C", 0.1713, 0.166, 0.5962], ["C", 0.337, 0.499, 0.5957], ["C", 0.4996, 0.8312, 0.5955], ["C", 0.5102, 0.3433, 0.596], ["C", 0.6703, 0.6735, 0.5964], ["C", 0.8344, 0.0049, 0.5963], ["C", 0.6677, 0.1681, 0.5959], ["C", 0.8373, 0.5048, 0.5949], ["C", 0.999, 0.8384, 0.5951], ["C", 0.0087, 0.3398, 0.5946], ["Si", 0.1674, 0.6681, 0.553], ["Si", 0.3341, 0.0004, 0.5526], ["Si", 0.1673, 0.1662, 0.5537], ["Si", 0.3341, 0.4994, 0.5537], ["Si", 0.4998, 0.8323, 0.5532], ["Si", 0.5021, 0.3359, 0.5534], ["Si", 0.6668, 0.6679, 0.5539], ["Si", 0.8335, 0.0003, 0.5534], ["Si", 0.6664, 0.1668, 0.553], ["Si", 0.8334, 0.501, 0.5529], ["Si", 0.9994, 0.8343, 0.5533], ["Si", 0.0022, 0.3345, 0.5527], ["C", 0.1667, 0.5, 0.5392], ["C", 0.3333, 0.8333, 0.5392], ["C", 0.1667, 1.0, 0.5392], ["C", 0.3333, 0.3333, 0.5392], ["C", 0.5, 0.6667, 0.5392], ["C", 0.5, 0.1667, 0.5392], ["C", 0.6667, 0.5, 0.5392], ["C", 0.8333, 0.8333, 0.5392], ["C", 0.6667, 1.0, 0.5392], ["C", 0.8333, 0.3333, 0.5392], ["C", 0.0, 0.6667, 0.5392], ["C", 0.0, 0.1667, 0.5392], ["Si", 0.1667, 0.5, 0.4972], ["Si", 0.3333, 0.8333, 0.4972], ["Si", 0.1667, 1.0, 0.4972], ["Si", 0.3333, 0.3333, 0.4972], ["Si", 0.5, 0.6667, 0.4972], ["Si", 0.5, 0.1667, 0.4972], ["Si", 0.6667, 0.5, 0.4972], ["Si", 0.8333, 0.8333, 0.4972], ["Si", 0.6667, 1.0, 0.4972], ["Si", 0.8333, 0.3333, 0.4972], ["Si", 0.0, 0.6667, 0.4972], ["Si", 0.0, 0.1667, 0.4972], ["C", 0.1667, 0.6667, 0.4831], ["C", 0.3333, 0.0, 0.4831], ["C", 0.1667, 0.1667, 0.4831], ["C", 0.3333, 0.5, 0.4831], ["C", 0.5, 0.8333, 0.4831], ["C", 0.5, 0.3333, 0.4831], ["C", 0.6667, 0.6667, 0.4831], ["C", 0.8333, 0.0, 0.4831], ["C", 0.6667, 0.1667, 0.4831], ["C", 0.8333, 0.5, 0.4831], ["C", 0.0, 0.8333, 0.4831], ["C", 0.0, 0.3333, 0.4831], ["Si", 0.1667, 0.6667, 0.4412], ["Si", 0.3333, 0.0, 0.4412], ["Si", 0.1667, 0.1667, 0.4412], ["Si", 0.3333, 0.5, 0.4412], ["Si", 0.5, 0.8333, 0.4412], ["Si", 0.5, 0.3333, 0.4412], ["Si", 0.6667, 0.6667, 0.4412], ["Si", 0.8333, 0.0, 0.4412], ["Si", 0.6667, 0.1667, 0.4412], ["Si", 0.8333, 0.5, 0.4412], ["Si", 0.0, 0.8333, 0.4412], ["Si", 0.0, 0.3333, 0.4412], ["C", 1.0, 0.5, 0.4273], ["C", 0.1667, 0.8333, 0.4273], ["C", 0.0, 0.0, 0.4273], ["C", 0.1667, 0.3333, 0.4273], ["C", 0.3333, 0.6667, 0.4273], ["C", 0.3333, 0.1667, 0.4273], ["C", 0.5, 0.5, 0.4273], ["C", 0.6667, 0.8333, 0.4273], ["C", 0.5, 1.0, 0.4273], ["C", 0.6667, 0.3333, 0.4273], ["C", 0.8333, 0.6667, 0.4273], ["C", 0.8333, 0.1667, 0.4273], ["Si", 1.0, 0.5, 0.3852], ["Si", 0.1667, 0.8333, 0.3852], ["Si", 0.0, 0.0, 0.3852], ["Si", 0.1667, 0.3333, 0.3852], ["Si", 0.3333, 0.6667, 0.3852], ["Si", 0.3333, 0.1667, 0.3852], ["Si", 0.5, 0.5, 0.3852], ["Si", 0.6667, 0.8333, 0.3852], ["Si", 0.5, 1.0, 0.3852], ["Si", 0.6667, 0.3333, 0.3852], ["Si", 0.8333, 0.6667, 0.3852], ["Si", 0.8333, 0.1667, 0.3852], ["C", 0.1667, 0.6667, 0.3712], ["C", 0.3333, 0.0, 0.3712], ["C", 0.1667, 0.1667, 0.3712], ["C", 0.3333, 0.5, 0.3712], ["C", 0.5, 0.8333, 0.3712], ["C", 0.5, 0.3333, 0.3712], ["C", 0.6667, 0.6667, 0.3712], ["C", 0.8333, 0.0, 0.3712], ["C", 0.6667, 0.1667, 0.3712], ["C", 0.8333, 0.5, 0.3712], ["C", 0.0, 0.8333, 0.3712], ["C", 0.0, 0.3333, 0.3712], ["H", 0.1667, 0.6667, 0.3474], ["H", 0.3333, 0.0, 0.3474], ["H", 0.1667, 0.1667, 0.3474], ["H", 0.3333, 0.5, 0.3474], ["H", 0.5, 0.8333, 0.3474], ["H", 0.5, 0.3333, 0.3474], ["H", 0.6667, 0.6667, 0.3474], ["H", 0.8333, 0.0, 0.3474], ["H", 0.6667, 0.1667, 0.3474], ["H", 0.8333, 0.5, 0.3474], ["H", 0.0, 0.8333, 0.3474], ["H", 0.0, 0.3333, 0.3474], ["Si", 0.9976, 0.4985, 0.9983], ["Si", 0.1677, 0.8335, 0.9991], ["Si", 0.9949, 0.9926, 0.9991], ["Si", 0.1674, 0.3368, 0.0001], ["Si", 0.3338, 0.6679, 0.0021], ["Si", 0.3236, 0.1632, 0.0007], ["Si", 0.4963, 0.4952, 0.0013], ["Si", 0.6595, 0.823, 0.9991], ["Si", 0.4991, 0.0009, 0.9988], ["Si", 0.6644, 0.3316, 0.9986], ["Si", 0.8321, 0.6616, 0.9998], ["Si", 0.8323, 0.1653, 0.9982], ["C", 0.1633, 0.6651, 0.0136], ["C", 0.3323, 0.9994, 0.0136], ["C", 0.1581, 0.1642, 0.014], ["C", 0.3328, 0.4992, 0.015], ["C", 0.5018, 0.8356, 0.014], ["C", 0.4969, 0.3293, 0.0136], ["C", 0.6645, 0.6627, 0.014], ["C", 0.8277, 0.9945, 0.0117], ["C", 0.667, 0.1664, 0.0128], ["C", 0.8313, 0.4958, 0.0135], ["C", 0.9997, 0.8307, 0.0135], ["C", 0.9977, 0.332, 0.0131], ["Si", 0.1653, 0.6663, 0.0557], ["Si", 0.3332, 0.9996, 0.0557], ["Si", 0.1647, 0.166, 0.0559], ["Si", 0.3331, 0.4995, 0.0565], ["Si", 0.5011, 0.8344, 0.056], ["Si", 0.4999, 0.3326, 0.0558], ["Si", 0.6663, 0.6664, 0.056], ["Si", 0.832, 0.999, 0.0552], ["Si", 0.6671, 0.1669, 0.0553], ["Si", 0.8331, 0.499, 0.0556], ["Si", 0.0005, 0.8331, 0.0556], ["Si", 0.9992, 0.3331, 0.0555], ["C", 0.1667, 0.5, 0.0698], ["C", 0.3333, 0.8333, 0.0698], ["C", 0.1667, 1.0, 0.0698], ["C", 0.3333, 0.3333, 0.0698], ["C", 0.5, 0.6667, 0.0698], ["C", 0.5, 0.1667, 0.0698], ["C", 0.6667, 0.5, 0.0698], ["C", 0.8333, 0.8333, 0.0698], ["C", 0.6667, 1.0, 0.0698], ["C", 0.8333, 0.3333, 0.0698], ["C", 0.0, 0.6667, 0.0698], ["C", 0.0, 0.1667, 0.0698], ["Si", 0.1667, 0.5, 0.1119], ["Si", 0.3333, 0.8333, 0.1119], ["Si", 0.1667, 1.0, 0.1119], ["Si", 0.3333, 0.3333, 0.1119], ["Si", 0.5, 0.6667, 0.1119], ["Si", 0.5, 0.1667, 0.1119], ["Si", 0.6667, 0.5, 0.1119], ["Si", 0.8333, 0.8333, 0.1119], ["Si", 0.6667, 1.0, 0.1119], ["Si", 0.8333, 0.3333, 0.1119], ["Si", 0.0, 0.6667, 0.1119], ["Si", 0.0, 0.1667, 0.1119], ["C", 0.1667, 0.6667, 0.1259], ["C", 0.3333, 0.0, 0.1259], ["C", 0.1667, 0.1667, 0.1259], ["C", 0.3333, 0.5, 0.1259], ["C", 0.5, 0.8333, 0.1259], ["C", 0.5, 0.3333, 0.1259], ["C", 0.6667, 0.6667, 0.1259], ["C", 0.8333, 0.0, 0.1259], ["C", 0.6667, 0.1667, 0.1259], ["C", 0.8333, 0.5, 0.1259], ["C", 0.0, 0.8333, 0.1259], ["C", 0.0, 0.3333, 0.1259], ["Si", 0.1667, 0.6667, 0.1679], ["Si", 0.3333, 0.0, 0.1679], ["Si", 0.1667, 0.1667, 0.1679], ["Si", 0.3333, 0.5, 0.1679], ["Si", 0.5, 0.8333, 0.1679], ["Si", 0.5, 0.3333, 0.1679], ["Si", 0.6667, 0.6667, 0.1679], ["Si", 0.8333, 0.0, 0.1679], ["Si", 0.6667, 0.1667, 0.1679], ["Si", 0.8333, 0.5, 0.1679], ["Si", 0.0, 0.8333, 0.1679], ["Si", 0.0, 0.3333, 0.1679], ["C", 1.0, 0.5, 0.1818], ["C", 0.1667, 0.8333, 0.1818], ["C", 0.0, 0.0, 0.1818], ["C", 0.1667, 0.3333, 0.1818], ["C", 0.3333, 0.6667, 0.1818], ["C", 0.3333, 0.1667, 0.1818], ["C", 0.5, 0.5, 0.1818], ["C", 0.6667, 0.8333, 0.1818], ["C", 0.5, 1.0, 0.1818], ["C", 0.6667, 0.3333, 0.1818], ["C", 0.8333, 0.6667, 0.1818], ["C", 0.8333, 0.1667, 0.1818], ["Si", 1.0, 0.5, 0.2238], ["Si", 0.1667, 0.8333, 0.2238], ["Si", 0.0, 0.0, 0.2238], ["Si", 0.1667, 0.3333, 0.2238], ["Si", 0.3333, 0.6667, 0.2238], ["Si", 0.3333, 0.1667, 0.2238], ["Si", 0.5, 0.5, 0.2238], ["Si", 0.6667, 0.8333, 0.2238], ["Si", 0.5, 1.0, 0.2238], ["Si", 0.6667, 0.3333, 0.2238], ["Si", 0.8333, 0.6667, 0.2238], ["Si", 0.8333, 0.1667, 0.2238], ["C", 0.1667, 0.6667, 0.2379], ["C", 0.3333, 0.0, 0.2379], ["C", 0.1667, 0.1667, 0.2379], ["C", 0.3333, 0.5, 0.2379], ["C", 0.5, 0.8333, 0.2379], ["C", 0.5, 0.3333, 0.2379], ["C", 0.6667, 0.6667, 0.2379], ["C", 0.8333, 0.0, 0.2379], ["C", 0.6667, 0.1667, 0.2379], ["C", 0.8333, 0.5, 0.2379], ["C", 0.0, 0.8333, 0.2379], ["C", 0.0, 0.3333, 0.2379], ["H", 0.1667, 0.6667, 0.2616], ["H", 0.3333, 0.0, 0.2616], ["H", 0.1667, 0.1667, 0.2616], ["H", 0.3333, 0.5, 0.2616], ["H", 0.5, 0.8333, 0.2616], ["H", 0.5, 0.3333, 0.2616], ["H", 0.6667, 0.6667, 0.2616], ["H", 0.8333, 0.0, 0.2616], ["H", 0.6667, 0.1667, 0.2616], ["H", 0.8333, 0.5, 0.2616], ["H", 0.0, 0.8333, 0.2616], ["H", 0.0, 0.3333, 0.2616], ["O", 0.3147, 0.6434, 0.6451], ["Si", 0.2599, 0.2453, 0.875], ["O", 0.8585, 0.212, 0.644], ["Dy", 0.4321, 0.6985, 0.7397], ["O", 0.8873, 0.1294, 0.7407], ["Dy", 0.2393, 0.7625, 0.6739], ["O", 0.5943, 0.1561, 0.9084], ["O", 0.6155, 0.2385, 0.7283], ["O", 0.6608, 0.3268, 0.9618], ["O", 0.4912, 0.8857, 0.814], ["O", 0.1198, 0.1864, 0.7056], ["O", 0.9238, 0.4785, 0.8225], ["Si", 0.8229, 0.9545, 0.7448], ["O", 0.5051, 0.4557, 0.8325], ["O", 0.1689, 0.8697, 0.6436], ["O", 0.5701, 0.2177, 0.8459], ["Si", 0.2074, 0.8555, 0.9269], ["Dy", 0.5313, 0.1801, 0.6834], ["O", 0.3841, 0.6706, 0.852], ["O", 0.8961, 0.3543, 0.6932], ["O", 0.3462, 0.677, 0.9669], ["Si", 0.9465, 0.7982, 0.789], ["O", 0.6731, 0.0553, 0.688], ["O", 0.4784, 0.6316, 0.7828], ["O", 0.0533, 0.7611, 0.9098], ["Si", 0.6228, 0.1512, 0.8721], ["O", 0.9049, 0.8362, 0.877], ["O", 0.1024, 0.1426, 0.8908], ["Dy", 0.2419, 0.807, 0.798], ["O", 0.7719, 0.9437, 0.9052], ["O", 0.0597, 0.862, 0.8163], ["O", 0.3205, 0.9923, 0.6947], ["O", 0.7076, 0.339, 0.6471], ["O", 0.7842, 0.6815, 0.8001], ["Dy", 0.127, 0.2972, 0.7478], ["O", 0.4947, 0.4935, 0.9642], ["O", 0.3006, 0.1626, 0.9654], ["O", 0.8574, 0.0286, 0.8466], ["Si", 0.8675, 0.3611, 0.6588], ["O", 0.4121, 0.2923, 0.6995], ["Dy", 0.7171, 0.6737, 0.6847], ["Si", 0.5574, 0.6281, 0.9414], ["O", 0.8349, 0.6717, 0.6461], ["O", 0.6406, 0.7887, 0.9603], ["O", 0.5457, 0.967, 0.8708], ["O", 0.9995, 0.5049, 0.6438], ["Si", 0.4275, 0.8394, 0.8479], ["O", 0.2788, 0.8469, 0.8476], ["Dy", 0.0389, 0.1723, 0.936], ["Si", 0.7985, 0.9012, 0.8712], ["Dy", 0.3937, 0.2047, 0.8082], ["O", 0.1746, 0.5706, 0.7922], ["O", 0.3156, 0.0262, 0.7796], ["Si", 0.0111, 0.438, 0.7993], ["O", 0.8219, 0.8929, 0.7114], ["O", 0.4406, 0.6366, 0.9188], ["O", 0.2748, 0.0137, 0.9113], ["Dy", 0.1965, 0.0826, 0.6721], ["O", 0.0834, 0.7235, 0.7067], ["O", 0.9223, 0.377, 0.7673], ["O", 0.9821, 0.9794, 0.9623], ["O", 0.379, 0.1792, 0.6435], ["Dy", 0.128, 0.9126, 0.8662], ["O", 0.998, 0.494, 0.9614], ["O", 0.1736, 0.84, 0.9625], ["O", 0.517, 0.5225, 0.6482], ["O", 0.6666, 0.9076, 0.76], ["Dy", 0.9899, 0.252, 0.8609], ["O", 0.305, 0.3158, 0.7771], ["Dy", 0.5422, 0.4041, 0.739], ["O", 0.1754, 0.3541, 0.9635], ["O", 0.0485, 0.3163, 0.8119], ["Dy", 0.941, 0.5363, 0.7291], ["Dy", 0.4541, 0.2189, 0.9326], ["O", 0.9883, 0.0128, 0.6476], ["Dy", 0.8783, 0.7943, 0.9277], ["O", 0.3042, 0.7845, 0.9167], ["Dy", 0.5387, 0.9013, 0.9259], ["Dy", 0.7121, 0.4629, 0.8222], ["Dy", 0.6493, 0.8016, 0.806], ["Dy", 0.907, 0.116, 0.6856], ["O", 0.7543, 0.5447, 0.7177], ["O", 0.3194, 0.8099, 0.7512], ["O", 0.2297, 0.4929, 0.7228], ["Si", 0.5708, 0.9117, 0.6692], ["O", 0.4559, 0.794, 0.6916], ["O", 0.8418, 0.1692, 0.9606], ["O", 0.4922, 0.9759, 0.6457], ["O", 0.9203, 0.92, 0.7692], ["O", 0.2439, 0.3769, 0.8599], ["O", 0.661, 0.8539, 0.6482], ["Dy", 0.3129, 0.4767, 0.8123], ["Dy", 0.2002, 0.5506, 0.9334], ["O", 0.6152, 0.3234, 0.7846], ["O", 0.502, 0.0067, 0.9626], ["Dy", 0.6938, 0.1745, 0.7621], ["O", 0.0282, 0.3489, 0.9103], ["O", 0.7971, 0.2508, 0.8745], ["Dy", 0.8239, 0.3217, 0.9302], ["O", 0.6584, 0.7668, 0.8553], ["O", 0.2656, 0.1401, 0.8498], ["O", 0.8267, 0.6558, 0.9645], ["O", 0.6578, 0.6152, 0.9157], ["Dy", 0.212, 0.9154, 0.7371], ["O", 0.3973, 0.3274, 0.8971], ["Dy", 0.4937, 0.5606, 0.8755], ["O", 0.523, 0.5811, 0.7137], ["O", 0.1753, 0.3181, 0.6469], ["O", 0.0214, 0.7347, 0.7663], ["Dy", 0.3352, 0.4474, 0.6825]]}, "structure_after_r2scan": {"lattice_angstrom": [[9.228, 5.328, 0.0], [-9.228, 5.328, 0.0], [0.0, 0.0, 44.993]], "sites_fractional": [["Si", 0.003, 0.5017, 0.6071], ["Si", 0.1643, 0.8366, 0.608], ["Si", 0.998, 0.9991, 0.6106], ["Si", 0.1694, 0.3304, 0.611], ["Si", 0.3313, 0.6583, 0.6084], ["Si", 0.3403, 0.168, 0.6093], ["Si", 0.5028, 0.5017, 0.6123], ["Si", 0.6647, 0.8326, 0.6099], ["Si", 0.4968, 0.9913, 0.6088], ["Si", 0.6714, 0.3331, 0.6096], ["Si", 0.8344, 0.6668, 0.6108], ["Si", 0.8377, 0.17, 0.607], ["C", 0.1676, 0.6688, 0.5951], ["C", 0.336, 0.9998, 0.595], ["C", 0.1685, 0.1637, 0.5962], ["C", 0.3351, 0.4949, 0.5954], ["C", 0.4991, 0.8289, 0.595], ["C", 0.5061, 0.3364, 0.5967], ["C", 0.6675, 0.6678, 0.5967], ["C", 0.8324, 0.9999, 0.5961], ["C", 0.6651, 0.1632, 0.5959], ["C", 0.8342, 0.4996, 0.5953], ["C", 0.9972, 0.8336, 0.5952], ["C", 0.0045, 0.3349, 0.5945], ["Si", 0.1666, 0.6669, 0.553], ["Si", 0.3338, 1.0, 0.5531], ["Si", 0.167, 0.166, 0.5539], ["Si", 0.3339, 0.4984, 0.5536], ["Si", 0.4999, 0.8322, 0.5531], ["Si", 0.5014, 0.3346, 0.5538], ["Si", 0.6663, 0.6668, 0.554], ["Si", 0.8332, 0.9995, 0.5534], ["Si", 0.6657, 0.1659, 0.5532], ["Si", 0.8329, 0.5001, 0.5532], ["Si", 0.9991, 0.8335, 0.5534], ["Si", 0.0016, 0.3339, 0.5528], ["C", 0.1667, 0.5, 0.5392], ["C", 0.3333, 0.8333, 0.5392], ["C", 0.1667, 1.0, 0.5392], ["C", 0.3333, 0.3333, 0.5392], ["C", 0.5, 0.6667, 0.5392], ["C", 0.5, 0.1667, 0.5392], ["C", 0.6667, 0.5, 0.5392], ["C", 0.8333, 0.8333, 0.5392], ["C", 0.6667, 1.0, 0.5392], ["C", 0.8333, 0.3333, 0.5392], ["C", 0.0, 0.6667, 0.5392], ["C", 0.0, 0.1667, 0.5392], ["Si", 0.1667, 0.5, 0.4972], ["Si", 0.3333, 0.8333, 0.4972], ["Si", 0.1667, 1.0, 0.4972], ["Si", 0.3333, 0.3333, 0.4972], ["Si", 0.5, 0.6667, 0.4972], ["Si", 0.5, 0.1667, 0.4972], ["Si", 0.6667, 0.5, 0.4972], ["Si", 0.8333, 0.8333, 0.4972], ["Si", 0.6667, 1.0, 0.4972], ["Si", 0.8333, 0.3333, 0.4972], ["Si", 0.0, 0.6667, 0.4972], ["Si", 0.0, 0.1667, 0.4972], ["C", 0.1667, 0.6667, 0.4831], ["C", 0.3333, 0.0, 0.4831], ["C", 0.1667, 0.1667, 0.4831], ["C", 0.3333, 0.5, 0.4831], ["C", 0.5, 0.8333, 0.4831], ["C", 0.5, 0.3333, 0.4831], ["C", 0.6667, 0.6667, 0.4831], ["C", 0.8333, 0.0, 0.4831], ["C", 0.6667, 0.1667, 0.4831], ["C", 0.8333, 0.5, 0.4831], ["C", 0.0, 0.8333, 0.4831], ["C", 0.0, 0.3333, 0.4831], ["Si", 0.1667, 0.6667, 0.4412], ["Si", 0.3333, 0.0, 0.4412], ["Si", 0.1667, 0.1667, 0.4412], ["Si", 0.3333, 0.5, 0.4412], ["Si", 0.5, 0.8333, 0.4412], ["Si", 0.5, 0.3333, 0.4412], ["Si", 0.6667, 0.6667, 0.4412], ["Si", 0.8333, 0.0, 0.4412], ["Si", 0.6667, 0.1667, 0.4412], ["Si", 0.8333, 0.5, 0.4412], ["Si", 0.0, 0.8333, 0.4412], ["Si", 0.0, 0.3333, 0.4412], ["C", 1.0, 0.5, 0.4273], ["C", 0.1667, 0.8333, 0.4273], ["C", 0.0, 0.0, 0.4273], ["C", 0.1667, 0.3333, 0.4273], ["C", 0.3333, 0.6667, 0.4273], ["C", 0.3333, 0.1667, 0.4273], ["C", 0.5, 0.5, 0.4273], ["C", 0.6667, 0.8333, 0.4273], ["C", 0.5, 1.0, 0.4273], ["C", 0.6667, 0.3333, 0.4273], ["C", 0.8333, 0.6667, 0.4273], ["C", 0.8333, 0.1667, 0.4273], ["Si", 1.0, 0.5, 0.3852], ["Si", 0.1667, 0.8333, 0.3852], ["Si", 0.0, 0.0, 0.3852], ["Si", 0.1667, 0.3333, 0.3852], ["Si", 0.3333, 0.6667, 0.3852], ["Si", 0.3333, 0.1667, 0.3852], ["Si", 0.5, 0.5, 0.3852], ["Si", 0.6667, 0.8333, 0.3852], ["Si", 0.5, 1.0, 0.3852], ["Si", 0.6667, 0.3333, 0.3852], ["Si", 0.8333, 0.6667, 0.3852], ["Si", 0.8333, 0.1667, 0.3852], ["C", 0.1667, 0.6667, 0.3712], ["C", 0.3333, 0.0, 0.3712], ["C", 0.1667, 0.1667, 0.3712], ["C", 0.3333, 0.5, 0.3712], ["C", 0.5, 0.8333, 0.3712], ["C", 0.5, 0.3333, 0.3712], ["C", 0.6667, 0.6667, 0.3712], ["C", 0.8333, 0.0, 0.3712], ["C", 0.6667, 0.1667, 0.3712], ["C", 0.8333, 0.5, 0.3712], ["C", 0.0, 0.8333, 0.3712], ["C", 0.0, 0.3333, 0.3712], ["H", 0.1667, 0.6667, 0.3474], ["H", 0.3333, 0.0, 0.3474], ["H", 0.1667, 0.1667, 0.3474], ["H", 0.3333, 0.5, 0.3474], ["H", 0.5, 0.8333, 0.3474], ["H", 0.5, 0.3333, 0.3474], ["H", 0.6667, 0.6667, 0.3474], ["H", 0.8333, 0.0, 0.3474], ["H", 0.6667, 0.1667, 0.3474], ["H", 0.8333, 0.5, 0.3474], ["H", 0.0, 0.8333, 0.3474], ["H", 0.0, 0.3333, 0.3474], ["Si", 0.999, 0.5009, 0.999], ["Si", 0.1681, 0.8355, 0.9985], ["Si", 0.9963, 0.9957, 0.999], ["Si", 0.1671, 0.337, 0.9998], ["Si", 0.3346, 0.6692, 0.0024], ["Si", 0.3257, 0.1645, 0.0007], ["Si", 0.497, 0.4973, 0.001], ["Si", 0.6604, 0.8254, 0.9996], ["Si", 0.4995, 0.001, 0.9997], ["Si", 0.663, 0.3328, 0.9991], ["Si", 0.8327, 0.6637, 0.9995], ["Si", 0.8319, 0.1677, 0.9985], ["C", 0.1646, 0.6678, 0.0135], ["C", 0.3322, 0.9999, 0.0136], ["C", 0.16, 0.1657, 0.0138], ["C", 0.3329, 0.4997, 0.0147], ["C", 0.5021, 0.8359, 0.0146], ["C", 0.4967, 0.3314, 0.0137], ["C", 0.6651, 0.664, 0.0139], ["C", 0.8285, 0.9968, 0.0118], ["C", 0.6666, 0.1678, 0.0132], ["C", 0.8315, 0.4978, 0.0134], ["C", 0.0002, 0.8325, 0.0131], ["C", 0.9984, 0.3335, 0.0132], ["Si", 0.1656, 0.667, 0.0557], ["Si", 0.3329, 0.9995, 0.0556], ["Si", 0.1649, 0.1663, 0.0557], ["Si", 0.3331, 0.4993, 0.0563], ["Si", 0.5012, 0.8343, 0.0562], ["Si", 0.4997, 0.333, 0.0559], ["Si", 0.6663, 0.6663, 0.0559], ["Si", 0.8321, 0.9993, 0.0552], ["Si", 0.6671, 0.1672, 0.0554], ["Si", 0.8331, 0.4993, 0.0555], ["Si", 0.0006, 0.8333, 0.0554], ["Si", 0.9994, 0.3332, 0.0555], ["C", 0.1667, 0.5, 0.0698], ["C", 0.3333, 0.8333, 0.0698], ["C", 0.1667, 1.0, 0.0698], ["C", 0.3333, 0.3333, 0.0698], ["C", 0.5, 0.6667, 0.0698], ["C", 0.5, 0.1667, 0.0698], ["C", 0.6667, 0.5, 0.0698], ["C", 0.8333, 0.8333, 0.0698], ["C", 0.6667, 1.0, 0.0698], ["C", 0.8333, 0.3333, 0.0698], ["C", 0.0, 0.6667, 0.0698], ["C", 0.0, 0.1667, 0.0698], ["Si", 0.1667, 0.5, 0.1119], ["Si", 0.3333, 0.8333, 0.1119], ["Si", 0.1667, 1.0, 0.1119], ["Si", 0.3333, 0.3333, 0.1119], ["Si", 0.5, 0.6667, 0.1119], ["Si", 0.5, 0.1667, 0.1119], ["Si", 0.6667, 0.5, 0.1119], ["Si", 0.8333, 0.8333, 0.1119], ["Si", 0.6667, 1.0, 0.1119], ["Si", 0.8333, 0.3333, 0.1119], ["Si", 0.0, 0.6667, 0.1119], ["Si", 0.0, 0.1667, 0.1119], ["C", 0.1667, 0.6667, 0.1259], ["C", 0.3333, 0.0, 0.1259], ["C", 0.1667, 0.1667, 0.1259], ["C", 0.3333, 0.5, 0.1259], ["C", 0.5, 0.8333, 0.1259], ["C", 0.5, 0.3333, 0.1259], ["C", 0.6667, 0.6667, 0.1259], ["C", 0.8333, 0.0, 0.1259], ["C", 0.6667, 0.1667, 0.1259], ["C", 0.8333, 0.5, 0.1259], ["C", 0.0, 0.8333, 0.1259], ["C", 0.0, 0.3333, 0.1259], ["Si", 0.1667, 0.6667, 0.1679], ["Si", 0.3333, 0.0, 0.1679], ["Si", 0.1667, 0.1667, 0.1679], ["Si", 0.3333, 0.5, 0.1679], ["Si", 0.5, 0.8333, 0.1679], ["Si", 0.5, 0.3333, 0.1679], ["Si", 0.6667, 0.6667, 0.1679], ["Si", 0.8333, 0.0, 0.1679], ["Si", 0.6667, 0.1667, 0.1679], ["Si", 0.8333, 0.5, 0.1679], ["Si", 0.0, 0.8333, 0.1679], ["Si", 0.0, 0.3333, 0.1679], ["C", 1.0, 0.5, 0.1818], ["C", 0.1667, 0.8333, 0.1818], ["C", 0.0, 0.0, 0.1818], ["C", 0.1667, 0.3333, 0.1818], ["C", 0.3333, 0.6667, 0.1818], ["C", 0.3333, 0.1667, 0.1818], ["C", 0.5, 0.5, 0.1818], ["C", 0.6667, 0.8333, 0.1818], ["C", 0.5, 1.0, 0.1818], ["C", 0.6667, 0.3333, 0.1818], ["C", 0.8333, 0.6667, 0.1818], ["C", 0.8333, 0.1667, 0.1818], ["Si", 1.0, 0.5, 0.2238], ["Si", 0.1667, 0.8333, 0.2238], ["Si", 0.0, 0.0, 0.2238], ["Si", 0.1667, 0.3333, 0.2238], ["Si", 0.3333, 0.6667, 0.2238], ["Si", 0.3333, 0.1667, 0.2238], ["Si", 0.5, 0.5, 0.2238], ["Si", 0.6667, 0.8333, 0.2238], ["Si", 0.5, 1.0, 0.2238], ["Si", 0.6667, 0.3333, 0.2238], ["Si", 0.8333, 0.6667, 0.2238], ["Si", 0.8333, 0.1667, 0.2238], ["C", 0.1667, 0.6667, 0.2379], ["C", 0.3333, 0.0, 0.2379], ["C", 0.1667, 0.1667, 0.2379], ["C", 0.3333, 0.5, 0.2379], ["C", 0.5, 0.8333, 0.2379], ["C", 0.5, 0.3333, 0.2379], ["C", 0.6667, 0.6667, 0.2379], ["C", 0.8333, 0.0, 0.2379], ["C", 0.6667, 0.1667, 0.2379], ["C", 0.8333, 0.5, 0.2379], ["C", 0.0, 0.8333, 0.2379], ["C", 0.0, 0.3333, 0.2379], ["H", 0.1667, 0.6667, 0.2616], ["H", 0.3333, 0.0, 0.2616], ["H", 0.1667, 0.1667, 0.2616], ["H", 0.3333, 0.5, 0.2616], ["H", 0.5, 0.8333, 0.2616], ["H", 0.5, 0.3333, 0.2616], ["H", 0.6667, 0.6667, 0.2616], ["H", 0.8333, 0.0, 0.2616], ["H", 0.6667, 0.1667, 0.2616], ["H", 0.8333, 0.5, 0.2616], ["H", 0.0, 0.8333, 0.2616], ["H", 0.0, 0.3333, 0.2616], ["O", 0.323, 0.6444, 0.6437], ["Si", 0.2702, 0.2773, 0.8734], ["O", 0.8515, 0.1975, 0.6441], ["Dy", 0.4147, 0.6574, 0.7383], ["O", 0.8786, 0.0918, 0.7416], ["Dy", 0.2274, 0.7325, 0.6726], ["O", 0.5916, 0.158, 0.9113], ["O", 0.6011, 0.2008, 0.7329], ["O", 0.6557, 0.3302, 0.9624], ["O", 0.5768, 0.0028, 0.8077], ["O", 0.1103, 0.1515, 0.7042], ["O", 0.9183, 0.4062, 0.8247], ["Si", 0.8217, 0.9172, 0.7447], ["O", 0.5381, 0.5103, 0.8322], ["O", 0.1606, 0.8498, 0.644], ["O", 0.5691, 0.2419, 0.8508], ["Si", 0.2125, 0.8651, 0.9259], ["Dy", 0.5283, 0.1563, 0.6872], ["O", 0.4265, 0.7498, 0.8336], ["O", 0.88, 0.3294, 0.6933], ["O", 0.3487, 0.6784, 0.9673], ["Si", 0.9501, 0.7752, 0.7896], ["O", 0.6659, 0.0307, 0.6894], ["O", 0.4638, 0.584, 0.779], ["O", 0.0609, 0.7763, 0.9073], ["Si", 0.6324, 0.1795, 0.8756], ["O", 0.9229, 0.8764, 0.8779], ["O", 0.1272, 0.1688, 0.892], ["Dy", 0.2313, 0.7695, 0.8013], ["O", 0.7827, 0.9652, 0.9089], ["O", 0.0512, 0.8292, 0.8195], ["O", 0.3135, 0.9579, 0.6956], ["O", 0.701, 0.3264, 0.6479], ["O", 0.7849, 0.6628, 0.7997], ["Dy", 0.1248, 0.2401, 0.7495], ["O", 0.4973, 0.498, 0.9633], ["O", 0.3075, 0.1644, 0.9653], ["O", 0.8739, 0.0803, 0.8537], ["Si", 0.8601, 0.3453, 0.6589], ["O", 0.4032, 0.2565, 0.7034], ["Dy", 0.7022, 0.6431, 0.6848], ["Si", 0.5611, 0.6367, 0.9413], ["O", 0.8326, 0.6626, 0.6464], ["O", 0.6422, 0.7937, 0.9608], ["O", 0.5803, 0.0065, 0.8683], ["O", 0.994, 0.492, 0.6446], ["Si", 0.4879, 0.9242, 0.8379], ["O", 0.3394, 0.9381, 0.8393], ["Dy", 0.027, 0.1736, 0.9346], ["Si", 0.811, 0.9372, 0.8737], ["Dy", 0.396, 0.1519, 0.8083], ["O", 0.1683, 0.5375, 0.7955], ["O", 0.2766, 0.9804, 0.78], ["Si", 0.0093, 0.3929, 0.7968], ["O", 0.8192, 0.8622, 0.7105], ["O", 0.4444, 0.6464, 0.9189], ["O", 0.2835, 0.0253, 0.9107], ["Dy", 0.1836, 0.039, 0.6733], ["O", 0.0917, 0.6728, 0.7102], ["O", 0.9055, 0.3444, 0.7673], ["O", 0.9857, 0.987, 0.9621], ["O", 0.3597, 0.1708, 0.6455], ["Dy", 0.1407, 0.9451, 0.8659], ["O", 0.0024, 0.5009, 0.9621], ["O", 0.1725, 0.8423, 0.9614], ["O", 0.5093, 0.5055, 0.6488], ["O", 0.6669, 0.8571, 0.7612], ["Dy", 0.9923, 0.3016, 0.8618], ["O", 0.3197, 0.2762, 0.7762], ["Dy", 0.5319, 0.3751, 0.7426], ["O", 0.1711, 0.3516, 0.9631], ["O", 0.0605, 0.2729, 0.8014], ["Dy", 0.9193, 0.4927, 0.7301], ["Dy", 0.4548, 0.2394, 0.9315], ["O", 0.9873, 0.0023, 0.6473], ["Dy", 0.8868, 0.8054, 0.9279], ["O", 0.3082, 0.792, 0.9162], ["Dy", 0.544, 0.9127, 0.9266], ["Dy", 0.7148, 0.4449, 0.8238], ["Dy", 0.6238, 0.7432, 0.8068], ["Dy", 0.8987, 0.0899, 0.6846], ["O", 0.7415, 0.5137, 0.7175], ["O", 0.3305, 0.7858, 0.7577], ["O", 0.2232, 0.4408, 0.7261], ["Si", 0.561, 0.892, 0.6694], ["O", 0.446, 0.7734, 0.692], ["O", 0.8396, 0.1761, 0.9611], ["O", 0.4901, 0.9672, 0.6464], ["O", 0.9381, 0.8966, 0.7669], ["O", 0.2554, 0.4152, 0.8602], ["O", 0.6569, 0.8434, 0.648], ["Dy", 0.3112, 0.428, 0.8089], ["Dy", 0.2031, 0.5569, 0.9341], ["O", 0.6096, 0.3091, 0.7878], ["O", 0.5034, 0.0036, 0.9637], ["Dy", 0.6901, 0.1268, 0.7655], ["O", 0.0292, 0.3602, 0.9104], ["O", 0.8011, 0.3027, 0.8798], ["Dy", 0.8246, 0.3354, 0.9325], ["O", 0.6717, 0.8027, 0.8574], ["O", 0.2679, 0.1801, 0.845], ["O", 0.8293, 0.6606, 0.9639], ["O", 0.6649, 0.6309, 0.9153], ["Dy", 0.2104, 0.8694, 0.7385], ["O", 0.4156, 0.3544, 0.8937], ["Dy", 0.5091, 0.5896, 0.875], ["O", 0.5106, 0.5473, 0.713], ["O", 0.1659, 0.3193, 0.6469], ["O", 0.0192, 0.6965, 0.7694], ["Dy", 0.3245, 0.397, 0.684]]}, "definitions": "The barrier for holes is the channel's valence edge less the insulator's, and that for electrons is the insulator's conduction edge less the channel's. By our own rule, the glass's valence edge passes over one filled level for every 20 anions, which in oxides usually puts it 0.2 to 0.7 eV under the highest, and with nitrogen can put it further. Its conduction edge passes over up to as many empty levels that are spread over fewer than ten atoms.", "run_times": ["r²SCAN and HSE06 on the channel's crystal in our DFT code (8 atoms): 8 s on 16 vCPUs (Intel Xeon).", "melt, quench and vibrations of the glass with PET-MAD, 6 runs (106 atoms): 1,782 to 1,989 s each on 4 vCPUs (AMD EPYC).", "r²SCAN relaxation of the glass in our DFT code, 6 runs (106 atoms): 130 to 614 s each on 16 vCPUs (AMD EPYC, Intel Xeon).", "levels of the glass in our DFT code, once with HSE06 and twice with dielectric-dependent PBE0, 6 runs (106 atoms): 234 to 644 s each on 16 vCPUs (AMD EPYC, Intel Xeon).", "melt and quench of the insulator on the channel with PET-MAD, 10 runs (278 atoms): 662 to 10,137 s each on 16 vCPUs (AMD EPYC, Intel Xeon).", "r²SCAN relaxation of the stack in our DFT code, 10 runs (374 atoms): 207 to 445 s each on 16 vCPUs (AMD EPYC, Intel Xeon)."]}